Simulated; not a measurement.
{"property": "formation energy and charge levels of a defect in a 2D semiconductor or insulator", "host": "monolayer GaS (GaSe type)", "formula": "GaS", "defect": "Ge on a site of Ga beside an adatom of H", "symbol": "Ge_Ga–H_ad", "series": ["Atoms on a site of Ga, beside an adatom of H, in monolayer GaS, with what is put in changing", "Monolayers with Ge on the site of a cation beside H as an adatom, with the host changing"], "method": "Plane-wave PAW DFT in our DFT code, on a free-standing monolayer that repeats only in its plane, with no symmetry and no vibrations. r²SCAN+rVV10 made 110 rough relaxations in a cell of 48 sites at one k-point, from different sites, remade bonds, random moves and net spins, and from the lowest neutral shapes among 120 relaxations in a learned potential. The search had no starts from the learned potential PET-MAD. In 3,051 other cases its starts gave a neutral form over 0.1 eV (4% of a typical gap) below the other first starts' in 1.0%, and such a form of another defect in 2.4%. That test covered only neutral states. r²SCAN+rVV10 relaxed the lowest few at each charge in the main cell of 144 sites at Γ, and HSE06, which has no dispersion here, relaxed the lowest few of those, and each charge's shape at the next. r²SCAN+rVV10 also tried HSE06's lowest. rev-vdW-DF2 relaxed only r²SCAN+rVV10's lowest, or failing that HSE06's. Each of these three functionals has its own lattice, which is held. Forces were brought under 0.025 eV/Å. The charges from −2 to +2 were tried. The screened hybrid is a single point on HSE06's structure. It is r²SCAN with a share of exact exchange that follows the sheet's calculated screening, from 15% at short range to 100% at long range. Spin–orbit coupling is only in the values that name it, which are single points with any moment along the normal. Each listed charge's lowest state in the main cell was tested by our DFT code's search for lower electronic states. A charged cell is corrected to a lone defect by our own form of the dielectric-slab correction (after Komsa and others, Phys. Rev. X 4, 031044), with r²SCAN+rVV10's static polarisabilities and the far atoms' potentials.", "lab_check_and_known_error": "This kind missed its lab check for levels, sites and ionisation energies, and passed it for the type of doping. The levels were measured by tunnelling in Mo and W dichalcogenides on substrates, while these sheets are free, and are themselves uncertain by 0.1 to 0.35 eV. With spin–orbit shifts added, HSE06's one-electron levels missed 21 measured depths by 0.30 eV on average (14% of the gap, against a mark of 10%), mostly by being shallower, and ordered 87% of clearly different pairs rightly. Its charge transition levels missed 12 by 0.29 eV (15%), the screened hybrid's by 0.27 (14%), and both ordered only 55% rightly. HSE06 had the measured type of doping in 24 of 26 cases, and the site, shape or spin in 10 of 14, some of them measured on thicker crystals, and two hosts' ionisation energies missed by 3% on average. Before doubtful measurements were set aside those were 25 of 29, 10 of 15 and, for three hosts, 6%. No formation energy was checked against a measurement. In r²SCAN+rVV10, and mostly in Mo and W dichalcogenides, a cell about twice as large moved formation energies and levels by 0.02 eV on average (under 1% of the mean energy or gap), though a shallow carrier's can move by 0.2. In that functional VASP repeated 49 formation energies to 0.02 eV on average (0.7% of their mean size), and 99 levels to under 0.01 eV (0.3% of the gap). In 59 cases from across this kind, a search with three times the starts found an HSE06 state that was over 0.1 eV lower (4% of a typical gap) at 10 of 195 charges, by up to 0.85 eV, though at none in a Mo or W dichalcogenide.", "definitions": "A defect counts as named while its guests stay near their sites and no other atom leaves its own by most of a bond. Other defects of the same atoms, such as swaps, weren't searched in full. Charge transition levels are thermodynamic, between the lowest shapes and spins found at each charge, and include the weakly screened energy of charging a sheet in vacuum. Of the band gaps, only the screened hybrid's and G₀W₀'s have that energy too, so a level just beyond another method's edge (a negative depth) can be inside a free sheet's gap. The screened hybrid's depths can be a few tenths of an eV too large, as its gap is mostly wider than G₀W₀'s and lacks spin–orbit coupling. A substrate or a dielectric would narrow the gap, and make donors and acceptors shallower. A carrier spreads over the cell if its mean weight on the outer half of the atoms is over 60% of that on all. A charge that is only such a carrier isn't counted, and a method that doesn't hold a charge has no value for its levels. A defect that is positive at mid-gap acts as a donor, and one that is negative as an acceptor, while a neutral one may still be a deep trap. There two charges are given where a level lies within 0.1 eV, and a neutral defect's spread carrier counts as given up. The screening length is 2π times the in-plane polarisability. One-electron levels are Kohn–Sham eigenvalues above that method's valence band, aligned by the far atoms with no charge correction. They're among the ten bands on either side of the last filled one, less those that spread over the cell. Without spin or spin–orbit coupling each holds two electrons. HSE06's solid reservoirs have r²SCAN+rVV10's cells, which are scaled to its own minimum unless they hold layers, chains or molecules. In a limit that is rich in one of the host's elements, the monolayer sets the other's, and no further compound is considered. A method in which the monolayer is unstable against its elements has no such limits. Heights count from the bent sheet, and nearest atoms are in Å from the defect's middle, with z along the normal. Moments are Hirshfeld's. A small v is a vacancy.", "notes": ["In the screened hybrid the charge +1 is stable over less than 0.15 eV, which is within the method's error.", "In the screened hybrid the charge -2 is stable over less than 0.15 eV, which is within the method's error."], "host_values": {"lattice_constants_Å": {"HSE06": [3.598], "r²SCAN+rVV10": [3.577], "rev-vdW-DF2": [3.61]}, "bonds_in_HSE06_Å": {"Ga–S": [2.33], "Ga–Ga": [2.46]}, "band_gap_eV": {"HSE06": 3.24, "screened hybrid": 4.29, "r²SCAN+rVV10": 2.81, "rev-vdW-DF2": 2.43, "r²SCAN+rVV10 with spin–orbit coupling": 2.8, "G₀W₀ from r²SCAN, on HSE06's structure": 4.25}, "valence_band_from_the_vacuum_eV": {"HSE06": -6.78, "screened hybrid": -7.34, "r²SCAN+rVV10": -6.49, "rev-vdW-DF2": -6.45, "r²SCAN+rVV10 with spin–orbit coupling": -6.49}, "static_screening_length_in_r²SCAN+rVV10_Å": 32.8, "carriers_trapped_by_the_perfect_sheet": {"about": "In the same cells and methods, the sheet with no defect was searched for a pair of holes or of electrons that traps itself, from joined atoms and broken bonds, and in HSE06 for a single carrier, from a few distortions. A positive depth means that they are lower trapped than in the band, and a negative one that the state is metastable. No barrier to trapping was calculated, and none of this was checked against a measurement.", "states": [{"carriers": "two electrons", "structure_in_HSE06": "Of the host's atoms, these have drawn together: Ga–Ga from 4.36 to 2.71 Å. Of the host's atoms, these have drawn apart: Ga–S from 2.33 to 3.26 Å and Ga–S from 2.33 to 3.27 Å.", "transition": "(0/-2)", "below_the_conduction_band_eV": {"HSE06": -0.64, "screened hybrid": -0.13, "r²SCAN+rVV10": -0.77}}, {"carriers": "a hole", "structure_in_HSE06": "No bond is made or broken. The largest moment is 0.12 μB, on Ga.", "transition": "(+1/0)", "above_the_valence_band_eV": {"HSE06": -0.27, "screened hybrid": 0.25}}, {"carriers": "two holes", "structure_in_HSE06": "Of the host's atoms, these have drawn apart: Ga–Ga from 2.46 to 4.32 Å.", "transition": "(+2/0)", "above_the_valence_band_eV": {"HSE06": -0.43, "screened hybrid": 0.01, "r²SCAN+rVV10": -0.83}}]}, "formation_energy_eV_per_formula_unit": {"HSE06": -1.55, "r²SCAN+rVV10": -1.46, "rev-vdW-DF2": -1.28}}, "formation_energy_when_neutral_eV": {"from diamond-structure Ge, H₂ gas and solid Ga (Cmce)": {"HSE06": 1.94, "r²SCAN+rVV10": 1.95, "rev-vdW-DF2": 1.66}, "on the two limits": "They are lower bounds, since a guest's own compounds with the host's elements may form first, which can raise them by several eV.", "Ga-rich, with Ge from diamond-structure Ge and H from H₂ gas": {"HSE06": 1.94, "r²SCAN+rVV10": 1.95, "rev-vdW-DF2": 1.66}, "S-rich, with Ge from diamond-structure Ge and H from H₂ gas": {"HSE06": 0.39, "r²SCAN+rVV10": 0.49, "rev-vdW-DF2": 0.38}}, "energy_to_part_it_into_its_two_neutral_defects_eV": {"HSE06": 2.23, "r²SCAN+rVV10": 2.16, "rev-vdW-DF2": 1.99}, "charge_with_the_Fermi_level_at_mid_gap": {"HSE06": "0", "screened hybrid": "0", "r²SCAN+rVV10": "0", "rev-vdW-DF2": "0"}, "charges_stable_within_the_gap": {"HSE06": [2, 0], "screened hybrid": [2, 1, 0, -1, -2]}, "charge_transition_levels": [{"transition": "(+2/+1)", "caution": "Some of these results are doubtful; see the notes after them.", "from_the_vacuum_eV": {"HSE06": -6.25, "screened hybrid": -6.37, "r²SCAN+rVV10": -6.32, "rev-vdW-DF2": -6.4, "r²SCAN+rVV10 with spin–orbit coupling": -6.33}, "above_the_valence_band_eV": {"HSE06": 0.53, "screened hybrid": 0.97, "r²SCAN+rVV10": 0.17, "rev-vdW-DF2": 0.04, "r²SCAN+rVV10 with spin–orbit coupling": 0.17}, "below_the_conduction_band_eV": {"HSE06": 2.71, "screened hybrid": 3.32, "r²SCAN+rVV10": 2.64, "rev-vdW-DF2": 2.39, "r²SCAN+rVV10 with spin–orbit coupling": 2.64}, "notes_on_the_results": {"caution": ["At the charge +2 the same atoms were 0.3 eV lower as another defect, in r²SCAN+rVV10's rough search, which isn't counted. In HSE06 the charge +1 is never the lowest (negative U)."]}}, {"transition": "(+1/0)", "from_the_vacuum_eV": {"HSE06": -6.3, "screened hybrid": -6.32, "r²SCAN+rVV10": -6.3, "rev-vdW-DF2": -6.45, "r²SCAN+rVV10 with spin–orbit coupling": -6.3}, "above_the_valence_band_eV": {"HSE06": 0.48, "screened hybrid": 1.02, "r²SCAN+rVV10": 0.19, "rev-vdW-DF2": 0.0, "r²SCAN+rVV10 with spin–orbit coupling": 0.19}, "below_the_conduction_band_eV": {"HSE06": 2.76, "screened hybrid": 3.28, "r²SCAN+rVV10": 2.61, "rev-vdW-DF2": 2.43, "r²SCAN+rVV10 with spin–orbit coupling": 2.61}, "notes_on_the_results": {"caution": ["In HSE06 the charge +1 is never the lowest (negative U)."]}}, {"transition": "(0/-1)", "caution": "Some of these results are doubtful; see the notes after them.", "from_the_vacuum_eV": {"HSE06": -3.46, "screened hybrid": -3.52, "r²SCAN+rVV10": -3.5, "rev-vdW-DF2": -3.65, "r²SCAN+rVV10 with spin–orbit coupling": -3.5}, "above_the_valence_band_eV": {"HSE06": 3.32, "screened hybrid": 3.82, "r²SCAN+rVV10": 2.99, "rev-vdW-DF2": 2.79, "r²SCAN+rVV10 with spin–orbit coupling": 2.99}, "below_the_conduction_band_eV": {"HSE06": -0.08, "screened hybrid": 0.47, "r²SCAN+rVV10": -0.19, "rev-vdW-DF2": -0.36, "r²SCAN+rVV10 with spin–orbit coupling": -0.19}, "notes_on_the_results": {"caution": ["At the charge -1 the same atoms were 0.2 eV lower as another defect, in r²SCAN+rVV10's rough search, which isn't counted."]}}, {"transition": "(-1/-2)", "caution": "Some of these results are doubtful; see the notes after them.", "from_the_vacuum_eV": {"HSE06": -3.09, "screened hybrid": -3.09, "r²SCAN+rVV10": -3.09, "rev-vdW-DF2": -3.39, "r²SCAN+rVV10 with spin–orbit coupling": -3.09}, "above_the_valence_band_eV": {"HSE06": 3.69, "screened hybrid": 4.24, "r²SCAN+rVV10": 3.41, "rev-vdW-DF2": 3.06, "r²SCAN+rVV10 with spin–orbit coupling": 3.4}, "below_the_conduction_band_eV": {"HSE06": -0.45, "screened hybrid": 0.05, "r²SCAN+rVV10": -0.6, "rev-vdW-DF2": -0.63, "r²SCAN+rVV10 with spin–orbit coupling": -0.6}, "notes_on_the_results": {"caution": ["In HSE06 and the screened hybrid the perfect sheet's own level for trapped electrons is deeper than this one or within 0.2 eV of it, so in this step the defect holds them little better, if at all. At the charge -1 the same atoms were 0.2 eV lower as another defect, in r²SCAN+rVV10's rough search, which isn't counted. At the charge -2 the same atoms were 0.3 eV lower as another defect, in r²SCAN+rVV10's rough search, which isn't counted."]}}, {"transition": "(+2/0)", "caution": "Some of these results are doubtful; see the notes after them.", "from_the_vacuum_eV": {"HSE06": -6.27, "screened hybrid": -6.34, "r²SCAN+rVV10": -6.31, "rev-vdW-DF2": -6.43, "r²SCAN+rVV10 with spin–orbit coupling": -6.31}, "above_the_valence_band_eV": {"HSE06": 0.5, "screened hybrid": 0.99, "r²SCAN+rVV10": 0.18, "rev-vdW-DF2": 0.02, "r²SCAN+rVV10 with spin–orbit coupling": 0.18}, "below_the_conduction_band_eV": {"HSE06": 2.73, "screened hybrid": 3.3, "r²SCAN+rVV10": 2.62, "rev-vdW-DF2": 2.41, "r²SCAN+rVV10 with spin–orbit coupling": 2.62}, "notes_on_the_results": {"caution": ["At the charge +2 the same atoms were 0.3 eV lower as another defect, in r²SCAN+rVV10's rough search, which isn't counted."]}}], "agreement_of_the_methods": "HSE06, r²SCAN+rVV10 and rev-vdW-DF2 agree on the sign of the formation energy from the elements, and span 0.29 eV, or 15% of the largest. HSE06, screened hybrid, r²SCAN+rVV10 and rev-vdW-DF2 agree on its charge at mid-gap. From the vacuum, the 4 functionals' (+2/+1) levels span 0.15 eV, or 5% of HSE06's gap. From the vacuum, the 4 functionals' (+1/0) levels span 0.15 eV, or 5% of HSE06's gap. From the vacuum, the 4 functionals' (0/-1) levels span 0.19 eV, or 6% of HSE06's gap. From the vacuum, the 4 functionals' (-1/-2) levels span 0.30 eV, or 9% of HSE06's gap. From the vacuum, the 4 functionals' (+2/0) levels span 0.16 eV, or 5% of HSE06's gap.", "states": [{"charge": 2, "method": "HSE06", "net_spin_μB": 0, "structure": "One Ge lies on a site of Ga, with 3 S at 2.26 (×2) and 2.28 Å and 1 Ga at 2.49 Å. One H lies 1.06 Å beyond the sheet's outer plane of atoms, in line with a site of S along the normal, with 1 S at 1.35 Å. The Ge and the H are 4.99 Å apart.", "Bader_charges_e": ["Ge +0.94", "H +0.10"], "one_electron_levels_in_the_gap_eV": {"HSE06": ["2.69: empty, 51% on Ga, 37% on S, 10% on Ge", "2.82: empty, 49% on S, 34% on Ga, 15% on Ge", "2.96: empty, 51% on Ga, 40% on S, 9% on Ge", "3.05: empty, 57% on Ga, 38% on S", "3.16 (×2): empty, 59% on Ga, 36% on S"], "r²SCAN+rVV10 with spin–orbit coupling": ["2.21 (×2): empty", "2.29 (×2): empty", "2.49 (×2): empty", "2.58 (×2): empty", "2.67 (×4): empty"]}, "charge_correction_eV": 3.18, "nearest_atoms": ["Ge 0.89 0.51 1.20", "H -0.89 -0.51 -3.35", "S -0.95 -0.55 -2.01", "S -0.90 -0.52 2.17", "S 0.86 2.52 2.23", "S 2.61 -0.52 2.23", "Ga 1.03 0.60 -1.29", "Ga -0.94 -2.90 -1.19", "Ga -2.98 0.64 -1.19"], "next_states_found": [{"higher_by_eV": {"HSE06": 0.15}, "net_spin_μB": 0, "structure": "One Ge lies 0.09 Å inwards and 0.20 Å sideways from a site of Ga, with 3 S at 2.25 (×2) and 2.38 Å and 1 Ga at 2.55 Å. One H lies 1.05 Å beyond the sheet's outer plane of atoms, in line with a site of S along the normal, with 1 S at 1.35 Å. The Ge and the H are 3.00 Å apart."}]}, {"charge": 1, "method": "HSE06", "net_spin_μB": 1, "structure": "One Ge lies 0.18 Å inwards and 0.13 Å sideways from a site of Ga, with 2 S at 2.28 Å and 1 Ga at 2.52 Å. From it, that site's other neighbours are 1 S at 2.94 Å. One H lies 1.20 Å beyond the sheet's outer plane of atoms, leaning from its nearest atom, with 1 S at 1.36 Å. The Ge and the H are 4.28 Å apart.", "largest_moments_μB": ["Ge 0.46", "Ga 0.09", "S 0.09"], "Bader_charges_e": ["Ge +0.58", "H +0.05"], "one_electron_levels_in_the_gap_eV": {"HSE06": ["0.35: up, filled, 38% on Ge, 38% on S, 20% on Ga", "3.07: up, empty, 49% on Ga, 42% on S, 9% on Ge", "3.11: up, empty, 54% on Ga, 38% on S, 8% on Ge", "1.79: down, empty, 39% on Ge, 33% on S, 23% on Ga, 5% on H"], "r²SCAN+rVV10 with spin–orbit coupling": ["0.27: filled", "1.28: empty", "2.60: empty", "2.64: empty", "2.68 (×2): empty"]}, "charge_correction_eV": 0.81, "nearest_atoms": ["Ge 1.50 0.86 1.02", "H -1.50 -0.86 3.55", "S -0.66 -0.38 2.60", "S 1.43 2.83 2.17", "S 3.17 -0.17 2.17", "Ga 1.48 0.85 -1.50", "Ga -0.47 -2.38 1.32", "Ga -2.30 0.78 1.31", "S -2.27 -3.42 2.33", "S -4.10 -0.25 2.33", "Ga 3.25 3.95 1.15", "Ga 5.05 0.84 1.15", "Ga -0.44 3.91 1.19", "Ga 3.17 -2.34 1.20"], "next_states_found": [{"higher_by_eV": {"HSE06": 0.16}, "net_spin_μB": 1, "structure": "One Ge lies 0.36 Å inwards and 0.76 Å sideways from a site of Ga, with 2 S at 2.27 Å and 1 Ga at 2.48 Å. From it, that site's other neighbours are 1 S at 3.28 Å. One H lies 1.14 Å beyond the sheet's outer plane of atoms, leaning from its nearest atom, with 1 S at 1.35 Å. The Ge and the H are 4.50 Å apart."}, {"higher_by_eV": {"HSE06": 0.45}, "net_spin_μB": 1, "structure": "One Ge lies 0.06 Å sideways from a site of Ga, with 3 S at 2.31 (×2) and 2.48 Å and 1 Ga at 2.53 Å. One H lies 1.04 Å beyond the sheet's outer plane of atoms, in line with a site of S along the normal, with 1 S at 1.35 Å. The Ge and the H are 4.90 Å apart."}]}, {"charge": 0, "method": "HSE06", "net_spin_μB": 0, "structure": "One Ga lies 1.81 Å outwards from a site of Ga, with 1 H at 1.54 Å and 3 S at 2.32 Å. One Ge lies 0.27 Å inwards from a site of Ga, with 3 S at 2.41 Å. One H lies 2.29 Å beyond the sheet's outer plane of atoms, in line with a site of Ga along the normal, with 1 Ga at 1.54 Å. The two sites are 2.46 Å apart, one above the other. The Ge and the H are 5.55 Å apart.", "Bader_charges_e": ["Ga +1.32", "Ge +0.85", "H -0.33"], "one_electron_levels_in_the_gap_eV": {"HSE06": [], "r²SCAN+rVV10 with spin–orbit coupling": ["0.01 (×2): filled"]}, "nearest_atoms": ["Ga 0.00 0.00 -3.10", "Ge 0.00 0.00 0.91", "H 0.00 0.00 -4.64", "S 0.00 2.01 2.24", "S -1.74 -1.00 2.25", "S 1.74 -1.00 2.25", "S 0.00 2.23 -2.44", "S 1.93 -1.11 -2.44", "S -1.93 -1.11 -2.44", "Ga 3.57 0.00 1.20", "Ga -1.79 3.09 1.20", "Ga 1.79 -3.09 1.20", "Ga 1.79 3.09 1.20", "Ga -1.79 -3.09 1.20", "Ga -3.57 0.00 1.20", "Ga 3.59 0.02 -1.27", "Ga -1.81 3.10 -1.27", "Ga 1.78 -3.12 -1.27", "Ga 1.81 3.10 -1.27", "Ga -1.78 -3.12 -1.27", "Ga -3.59 0.02 -1.27"], "next_states_found": [{"higher_by_eV": {"HSE06": 0.34}, "net_spin_μB": 0, "structure": "One Ge lies 0.11 Å inwards and 0.16 Å sideways from a site of Ga, with 2 S at 2.36 Å and 1 Ga at 2.48 Å. From it, that site's other neighbours are 1 S at 2.96 Å. One H lies 1.22 Å beyond the sheet's outer plane of atoms, leaning from its nearest atom, with 1 S at 1.36 Å. The sheet bends by 0.2 Å across the cell. The Ge and the H are 4.32 Å apart."}]}, {"charge": -1, "method": "HSE06", "net_spin_μB": 1, "structure": "One Ga lies 1.81 Å outwards from a site of Ga, with 1 H at 1.55 Å and 3 S at 2.33 Å. One Ge lies 0.55 Å inwards and 0.50 Å sideways from a site of Ga, with 2 S at 2.42 Å. From it, that site's other neighbours are 1 S at 3.12 Å. One H lies 2.29 Å beyond the sheet's outer plane of atoms, in line with a site of Ga along the normal, with 1 Ga at 1.55 Å. The two sites are 2.46 Å apart, one above the other. The Ge and the H are 5.29 Å apart.", "largest_moments_μB": ["Ge 0.43", "S 0.09", "Ga 0.06", "Ga 0.06"], "Bader_charges_e": ["Ga +1.31", "Ge +0.52", "H -0.35"], "one_electron_levels_in_the_gap_eV": {"HSE06": ["0.05: up, filled, 64% on S, 35% on Ga", "0.14: up, filled, 65% on S, 33% on Ga", "2.08: up, filled, 41% on Ge, 33% on S, 26% on Ga", "0.05 (×2): down, filled, 64% on S, 34% on Ga", "0.18: down, filled, 66% on S, 30% on Ga", "3.17: down, empty, 45% on Ga, 36% on S, 20% on Ge"], "r²SCAN+rVV10 with spin–orbit coupling": ["0.05 (×3): filled", "0.13: filled", "0.17: filled", "2.01: filled", "2.75: empty"]}, "charge_correction_eV": 0.78, "nearest_atoms": ["Ga -0.12 -0.07 -3.06", "Ge 0.33 0.19 0.66", "H -0.11 -0.06 -4.61", "S 1.66 -1.05 2.25", "S -0.08 1.96 2.25", "S -2.05 -1.18 -2.43", "S -0.10 2.17 -2.44", "S 1.83 -1.18 -2.44", "S -1.93 -1.11 2.37", "Ga 1.69 3.02 1.22", "Ga 3.47 -0.05 1.22", "Ga -1.91 -3.07 1.28", "Ga -3.62 -0.12 1.28", "Ga -1.87 3.01 1.22", "Ga 1.67 -3.13 1.22", "Ga 3.46 -0.03 -1.22", "Ga 1.71 3.01 -1.23", "Ga -1.88 -3.16 -1.19", "Ga -1.91 3.02 -1.24", "Ga -3.68 -0.06 -1.19", "Ga 1.67 -3.17 -1.24"]}, {"charge": -2, "method": "HSE06", "net_spin_μB": 0, "structure": "One Ga lies 1.83 Å outwards and 0.06 Å sideways from a site of Ga, with 1 H at 1.56 Å and 3 S at 2.30, 2.32 and 2.36 Å. One Ga lies 0.44 Å inwards and 0.99 Å sideways from a site of Ga, with 2 S at 2.36 and 2.38 Å, 1 Ga at 2.41 Å and 1 Ge at 2.67 Å. From it, that site's other neighbours are 1 S at 3.50 Å. One Ge lies 0.67 Å inwards and 0.45 Å sideways from a site of Ga, with 2 S at 2.42 Å and 1 Ga at 2.67 Å. From it, that site's other neighbours are 1 S at 3.35 Å. One H lies 2.31 Å beyond the sheet's outer plane of atoms, in line with a site of Ga along the normal, with 1 Ga at 1.56 Å. The Ge and the H are 5.20 Å apart.", "Bader_charges_e": ["Ga +1.31", "Ga +0.61", "Ge +0.48", "H -0.37"], "one_electron_levels_in_the_gap_eV": {"HSE06": ["0.06 (×2): filled, 64% on S, 35% on Ga", "0.09: filled, 64% on S, 35% on Ga", "0.15: filled, 65% on S, 32% on Ga", "0.25: filled, 69% on S, 29% on Ga", "1.67: filled, 39% on Ga, 34% on S, 27% on Ge"], "r²SCAN+rVV10 with spin–orbit coupling": ["0.06 (×4): filled", "0.10 (×2): filled", "0.16 (×2): filled", "0.30 (×2): filled", "1.57 (×2): filled"]}, "charge_correction_eV": 3.12, "nearest_atoms": ["Ga -1.14 -0.14 -3.09", "Ga 1.61 0.32 -0.82", "Ge -0.68 0.07 0.53", "H -1.19 -0.06 -4.64", "S -1.04 1.89 2.10", "S 0.65 -1.06 2.21", "S 0.83 -1.18 -2.48", "S -3.09 -1.23 -2.47", "S 2.45 1.99 -2.29", "S -1.11 2.13 -2.43", "Ga 2.64 -0.17 1.30", "S 4.35 -1.15 -2.40", "S -3.03 -1.20 2.54", "Ga 0.70 3.10 -1.29", "Ga 0.73 3.01 1.17", "Ga -2.91 -3.07 1.32", "Ga -4.59 -0.17 1.32", "Ga 4.31 -3.09 -1.28", "Ga 6.01 -0.17 -1.28", "Ga 0.68 -3.13 1.20", "Ga -2.87 -3.16 -1.16", "Ga 4.26 2.97 -1.22", "Ga -2.87 2.97 1.18", "Ga 0.68 -3.16 -1.26", "Ga -4.65 -0.10 -1.17", "Ga -2.92 3.00 -1.27"], "next_states_found": [{"higher_by_eV": {"HSE06": 0.23}, "net_spin_μB": 0, "structure": "One Ga lies 1.78 Å outwards from a site of Ga, with 1 H at 1.56 Å and 3 S at 2.33 Å. One Ge lies 0.75 Å inwards and 0.68 Å sideways from a site of Ga, with 2 S at 2.47 Å. From it, that site's other neighbours are 1 S at 3.60 Å. One H lies 2.27 Å beyond the sheet's outer plane of atoms, in line with a site of Ga along the normal, with 1 Ga at 1.56 Å. The two sites are 2.46 Å apart, one above the other. The Ge and the H are 5.09 Å apart."}]}], "lowest_neutral_shapes_of_the_search": [{"method": "r²SCAN+rVV10, roughly, in the small cell", "above_the_lowest_eV": 0.0, "net_spin_μB": 0, "structure": "One Ga lies 1.82 Å outwards from a site of Ga, with 1 H at 1.54 Å and 3 S at 2.31 Å. One Ge lies 0.30 Å inwards from a site of Ga, with 3 S at 2.41 Å. One H lies 2.27 Å beyond the sheet's outer plane of atoms, in line with a site of Ga along the normal, with 1 Ga at 1.54 Å. The two sites are 2.44 Å apart, one above the other. The Ge and the H are 5.49 Å apart."}, {"method": "r²SCAN+rVV10, roughly, in the small cell", "above_the_lowest_eV": 0.73, "net_spin_μB": 0, "structure": "One S lies 0.74 Å outwards and 0.74 Å sideways from a site of S, with 1 H at 1.35 Å and 2 Ga at 2.41 Å. One Ge lies 0.17 Å inwards and 0.17 Å sideways from a site of Ga, with 2 S at 2.37 Å and 1 Ga at 2.44 Å. One H lies 0.80 Å outwards and 0.60 Å sideways from a site of S, with 1 S at 1.35 Å. The two sites are 2.33 Å apart. The Ge and the H are 2.45 Å apart."}, {"method": "r²SCAN+rVV10, roughly, in the small cell", "above_the_lowest_eV": 0.77, "net_spin_μB": 0, "structure": "One Ge lies 0.50 Å inwards and 1.10 Å sideways from a site of Ga, with 2 S at 2.35 Å and 3 Ga at 2.40, 2.82 and 2.85 Å. From it, that site's other neighbours are 1 S at 3.56 Å. One H lies 1.07 Å beyond the sheet's outer plane of atoms, leaning from its nearest atom, with 1 S at 1.35 Å. The Ge and the H are 4.81 Å apart."}, {"method": "r²SCAN+rVV10, roughly, in the small cell", "above_the_lowest_eV": 1.03, "net_spin_μB": 0, "structure": "One Ge lies 0.60 Å outwards from a site of Ga, with 1 H at 1.54 Å, 3 S at 2.39 Å and 1 Ga at 2.66 Å. One H lies 2.15 Å outwards from a site of Ga, with 1 Ge at 1.54 Å. The Ge and the H are 1.54 Å apart."}], "run_times": ["r²SCAN+rVV10 single point in our DFT code (48 atoms): 14 s on 4 vCPUs (AMD EPYC).", "r²SCAN+rVV10 rough relaxations of the search, up to eight in turn, in our DFT code, 20 runs (49 atoms): 52 to 1,900 s each on 4 vCPUs (AMD EPYC 9755).", "relaxations with a learned potential, and not DFT (49 atoms): 3 s on one shared H100.", "r²SCAN+rVV10 single point in our DFT code, 7 runs (144 to 145 atoms): 40 to 300 s each on 16 vCPUs (AMD EPYC, AMD EPYC 9755).", "r²SCAN+rVV10 relaxation in our DFT code, 9 runs (145 atoms): 162 to 497 s each on 16 vCPUs (AMD EPYC 9755, Intel Xeon 6975P-C).", "HSE06 single point in our DFT code (144 atoms): 17 s on one H200.", "HSE06 relaxation in our DFT code, 15 runs (145 atoms): 14 to 52 s each on one H100.", "HSE06 search for a lower electronic state in our DFT code, 5 runs (145 atoms): 44 to 59 s each on one H100.", "r²SCAN+rVV10 search for a lower electronic state in our DFT code, 5 runs (145 atoms): 362 to 576 s each on 16 vCPUs (AMD EPYC 9755).", "screened hybrid single point in our DFT code (144 atoms): 36 s on one H200.", "screened hybrid single point with a search for a lower electronic state in our DFT code, 5 runs (145 atoms): 58 to 164 s each on one H100.", "rev-vdW-DF2 single point in our DFT code (144 atoms): 67 s on 16 vCPUs (AMD EPYC).", "rev-vdW-DF2 relaxation with a search for a lower electronic state in our DFT code, 5 runs (145 atoms): 199 to 699 s each on 16 vCPUs (AMD EPYC 9755).", "r²SCAN+rVV10 spin–orbit single point in our DFT code (144 atoms): 14 s on one H200.", "r²SCAN+rVV10 spin–orbit single point with a search for a lower electronic state in our DFT code, 5 runs (145 atoms): 17 to 43 s each on one H100."]}